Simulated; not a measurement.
{"property": "hyperfine couplings of a paramagnetic defect, as ESR and ENDOR would see them", "host": "rutile GeO₂", "formula": "GeO2", "defect": "Cd on a site of Ge", "symbol": "Cd_Ge", "charge": 0, "spin_S": "1", "method": "Every coupling is calculated by DFT, and not measured, in the plane-wave PAW program VASP 6.6.1 (a patched build), with the tensors as in Szász, Hornos, Marsman and Gali (Phys. Rev. B 88, 075202). Each is under its method's name: the screened hybrid HSE06; DD-PBE0, an unscreened hybrid with a share of 1/ε∞ = 0.249 of exact exchange (with ε∞ from r²SCAN in our DFT code); the meta-GGA r²SCAN; or the GGA PBEsol. With less exact exchange a trapped carrier tends to spread further. The cell has 144 sites, on r²SCAN's lattice from our DFT code, with the Γ point alone, a cutoff of 400 eV and the PAW files Cd_GW, Ge_d_GW and O. The starting structure and the spin came from an earlier search over sites, shapes and spins, in r²SCAN and HSE06 in our DFT code. HSE06 relaxed it at that spin, aiming at forces under 0.05 eV/Å. Each method was then made self-consistent at that one structure and spin, from HSE06's orbitals. The contact term includes VASP's perturbative term for the core's polarisation at O, which VASP finds with a GGA's potential in every method. It leaves out the frozen core's polarisation at Cd and Ge. No zero-field splitting is given, since this method can't give one for spins on heavier atoms or on separate anions. The calculation is scalar-relativistic, with no spin–orbit coupling, and so has no g shift and no orbital term. It has no vibrations either. Nuclear spins, moments and abundances are from EasySpin's table, after Stone (IAEA INDC(NDS)-0658 and 0650).", "lab_check": "For nuclei other than transition-metal guests' own, the method passed its check against 73 measured couplings of 45 centres: HSE06's median error in a coupling's size was 7%, with 65 within 30%. DD-PBE0's was 7%, r²SCAN's 10% and PBEsol's 19%. HSE06's median error in 16 measured quadrupole couplings' sizes was 8%, and 58 of 71 centres had the point group of their source's model. Signs weren't checked, and many of the measured values were read from abstracts or from others' tables. Another 8 measured centres have no finished calculation.", "known_error": "In tests in HSE06 on a few centres, the largest coupling of the atom with the most spin changed by up to 7% in a cell twice as large (5 centres, in SiC, AlN, Si₃N₄ and HfO₂), by up to 3% with a higher cutoff and finer grids (9 centres), and by under 1% when relaxed further (10). In the first two of those tests, weaker couplings changed by up to 11% and 6%. All of those were at the Γ point. For five more centres in smaller cells of InGaZnO₄, In₂O₃ and ZnO, three of them at a mean-value point, the higher cutoff and finer grids changed none by over 4%. In narrower gaps the spin reaches further, and the errors are larger: for Se⁺ in Si, in PBEsol, 512 sites on a mesh changed the nearest Si's coupling by about 20%, and a weaker one by over a factor of two. Each PAW file was tested on a few small radicals or free ions, against all-electron X2C in PySCF in the same functional, with the coupling's operator by our own code. Each isotope below has VASP's error in a for the worst test with s-like spin, and for the worst with pure p or d spin, whose a comes from polarisation alone, where there was such a test. Those errors are percentages of the all-electron HSE06 value, and a positive one lies on the side away from zero. With p or d spin, much of r²SCAN's and PBEsol's difference from HSE06 in a is this error in the core's treatment, so b and the atoms' spins compare the functionals more fairly. The field gradients weren't tested in that way. Quadrupole couplings of B, Zn, Ga, Ge and In may be somewhat off. Searching 47 defects again, with three times the random moves, found a state that was over 0.1 eV lower at 5 of their 154 stable charges (3%), all in oxides.", "definitions": "Couplings are for H = S·A·I, with the state's whole spin S, and include the sign of the isotope's magnetic moment. The isotropic part a is the contact term. The axial part b is half of the dipolar principal value of largest size, so an axial tensor has a + 2b along its axis and a − b across it. At g = 2, 28.0 MHz splits a line by 1 mT. Vzz is the electric field gradient's principal value of largest size, and η is |Vxx − Vyy|/|Vzz|. In the methods other than HSE06, b and Vzz are from the principal values whose axes lie nearest to HSE06's. An atom's spin is the net spin, in electrons, of all the space that is nearer to it than to any other atom, so a vacancy's is shared among its neighbours. The parts by angular momentum are those within its PAW sphere, which misses much of a diffuse orbital and can take in some of a neighbour's. Places are in Å from the defect's middle. They and the axes are in the Cartesian frame of the primitive cell below. A small v is a vacancy.", "notes": ["In PBEsol a level is partly filled, or a filled one lies above an empty one, so there the state isn't a gapped ground state at this spin.", "The a of Cd is rough here, as it leaves out the core's polarisation. VASP's term for that is 17% of it in HSE06, 17% of it in DD-PBE0, 24% of it in r²SCAN and 41% of it in PBEsol."], "structure_in_HSE06": {"in_words": "One Cd lies on a 6-fold site of Ge, with 6 O at 2.04 to 2.06 Å.", "atoms_as_element_x_y_z_spin": ["Cd 0.00 0.00 0.00 0.32", "O -1.44 1.44 0.00 0.20", "O 1.44 -1.44 0.00 0.20", "O -0.91 -0.91 1.62 0.25", "O 0.90 0.91 1.62 0.25", "O 0.91 0.90 -1.62 0.25", "O -0.90 -0.91 -1.62 0.25"]}, "spin_on_all_atoms_by_element": {"HSE06": {"Cd": 0.32, "Ge": -0.03, "O": 1.71}, "DD-PBE0": {"Cd": 0.32, "Ge": -0.03, "O": 1.7}, "r²SCAN": {"Cd": 0.32, "Ge": -0.02, "O": 1.7}, "PBEsol": {"Cd": 0.29, "Ge": -0.01, "O": 1.72}}, "isotopes": {"¹¹¹Cd": {"I": "1/2", "γ/2π_MHz/T": -9.069, "natural_abundance_percent": 12.8, "tests_on_radicals": {"with s-like spin": {"all_electron_a_in_HSE06_MHz": -3658, "VASP's_error_percent": {"HSE06": -2, "r²SCAN": -4, "PBEsol": 2}}, "VASP's_error_in_b_in_HSE06_percent": 3}}, "¹⁷O": {"I": "5/2", "γ/2π_MHz/T": -5.774, "Q_barn": -0.0256, "natural_abundance_percent": 0.038, "tests_on_radicals": {"with s-like spin": {"all_electron_a_in_HSE06_MHz": -275, "VASP's_error_percent": {"HSE06": 3, "r²SCAN": 15, "PBEsol": 6}}, "with pure p spin": {"all_electron_a_in_HSE06_MHz": -58.8, "VASP's_error_percent": {"HSE06": 5, "r²SCAN": 69, "PBEsol": 19}}, "VASP's_error_in_b_in_HSE06_percent": 2}}, "⁷³Ge": {"I": "9/2", "γ/2π_MHz/T": -1.49, "Q_barn": -0.19, "natural_abundance_percent": 7.73, "tests_on_radicals": {"with s-like spin": {"all_electron_a_in_HSE06_MHz": -209, "VASP's_error_percent": {"HSE06": -3, "r²SCAN": -4, "PBEsol": 0}}, "with pure p spin": {"all_electron_a_in_HSE06_MHz": -60.2, "VASP's_error_percent": {"HSE06": -12, "r²SCAN": -18, "PBEsol": 1}}, "VASP's_error_in_b_in_HSE06_percent": -1}}}, "about_the_shells": "No symmetry was imposed on the runs. The approximate point group has those of the crystal's operations that keep the nearby atoms within 0.07 Å (0.2 Å in a flexible network, if its bonds match), and the main spins and their couplings within 15%, in HSE06 or on a mesh if one was run. Spins and tensors are averaged over it, since the supercell and its k-point often have less symmetry than the defect. Where they split like nuclei by more than that, the group found is too low. A shell is the nuclei of one element that lie about as far from the defect's middle and whose principal values match within about 5% of the largest, by symmetry or by chance. Its values are their mean, and its place, neighbours and axis are those of one of them. Only the defect's own atoms, those with the most spin and the most strongly coupled are given, and none that lies nearly as close to the defect's image in the next cell. The values are for one frozen structure, whose spin can be gathered on fewer atoms than ESR finds. A real centre that hops or tunnels between like distortions shows their average, and one on another of the host's sites may differ.", "approximate_point_group": "D2h", "shells": [{"nucleus": "¹¹¹Cd", "count": 1, "role": "the defect's own and the one with the most spin in HSE06", "place_Å": "0.00 0.00 0.00", "neighbours": "6 O at 2.04 to 2.06 Å", "spin_on_each_atom": {"HSE06": 0.321, "DD-PBE0": 0.323, "r²SCAN": 0.32, "PBEsol": 0.291}, "spin_in_its_sphere_in_HSE06": {"s": -0.034, "p": -0.042, "d": 0.383, "f": -0.001}, "isotropic_a_MHz": {"HSE06": 429, "DD-PBE0": 427, "r²SCAN": 289, "PBEsol": 149}, "axial_b_MHz": {"HSE06": 10.5, "DD-PBE0": 10.6, "r²SCAN": 10.1}, "principal_values_in_HSE06_MHz": [450, 419, 417], "axis_of_b_in_HSE06": "0.71 0.71 0.00"}, {"nucleus": "¹⁷O", "count": 2, "place_Å": "-1.44 1.44 0.00", "from_the_nearest_atom_with_the_most_spin_Å": 2.04, "neighbours": "2 Ge at 1.84 Å and 1 Cd at 2.04 Å", "spin_on_each_atom": {"HSE06": 0.202, "DD-PBE0": 0.202, "r²SCAN": 0.188, "PBEsol": 0.141}, "spin_in_its_sphere_in_HSE06": {"s": 0.009, "p": 0.183}, "isotropic_a_MHz": {"HSE06": -31.6, "DD-PBE0": -31.5, "r²SCAN": -34.1, "PBEsol": -20.8}, "core's_part_of_a_in_HSE06_MHz": 14.7, "axial_b_MHz": {"HSE06": -17.8, "DD-PBE0": -17.8, "r²SCAN": -16.4, "PBEsol": -11.3}, "principal_values_in_HSE06_MHz": [-67.2, -14.1, -13.4], "axis_of_b_in_HSE06": "0.71 -0.71 0.00", "quadrupole_coupling_eQVzz/h_MHz": {"HSE06": 9.09, "DD-PBE0": 9.08, "r²SCAN": 8.73, "PBEsol": 8.13}, "η_in_HSE06": 0.22}, {"nucleus": "¹⁷O", "count": 4, "place_Å": "-0.90 -0.91 -1.62", "from_the_nearest_atom_with_the_most_spin_Å": 2.06, "neighbours": "2 Ge at 1.84 to 1.87 Å and 1 Cd at 2.06 Å", "spin_on_each_atom": {"HSE06": 0.25, "DD-PBE0": 0.25, "r²SCAN": 0.23, "PBEsol": 0.207}, "spin_in_its_sphere_in_HSE06": {"s": 0.007, "p": 0.223}, "isotropic_a_MHz": {"HSE06": -22.3, "DD-PBE0": -22.1, "r²SCAN": -25.4, "PBEsol": -15.1}, "core's_part_of_a_in_HSE06_MHz": 18.1, "axial_b_MHz": {"HSE06": -21.7, "DD-PBE0": -21.7, "r²SCAN": -19.7, "PBEsol": -16.4}, "principal_values_in_HSE06_MHz": [-65.6, -0.86, -0.33], "axis_of_b_in_HSE06": "0.38 0.38 0.84", "quadrupole_coupling_eQVzz/h_MHz": {"HSE06": 9.3, "DD-PBE0": 9.29, "r²SCAN": 8.84, "PBEsol": 8.41}, "η_in_HSE06": 0.15}, {"nucleus": "¹⁷O", "count": 2, "place_Å": "3.08 -3.09 0.00", "from_the_nearest_atom_with_the_most_spin_Å": 4.36, "neighbours": "3 Ge at 1.88 to 1.89 Å", "spin_on_each_atom": {"HSE06": 0.039, "DD-PBE0": 0.039, "r²SCAN": 0.041, "PBEsol": 0.034}, "spin_in_its_sphere_in_HSE06": {"s": 0.001, "p": 0.036}, "isotropic_a_MHz": {"HSE06": -4.0, "DD-PBE0": -3.98, "r²SCAN": -6.18, "PBEsol": -4.19}, "core's_part_of_a_in_HSE06_MHz": 2.97, "axial_b_MHz": {"HSE06": -3.67, "DD-PBE0": -3.65, "r²SCAN": -3.81, "PBEsol": -2.64}, "principal_values_in_HSE06_MHz": [-11.3, -0.38, -0.28], "axis_of_b_in_HSE06": "0.71 -0.71 0.00", "quadrupole_coupling_eQVzz/h_MHz": {"HSE06": 8.15, "DD-PBE0": 8.13, "r²SCAN": 7.98, "PBEsol": 7.75}, "η_in_HSE06": 0.15}, {"nucleus": "⁷³Ge", "count": 2, "place_Å": "0.00 0.00 2.94", "from_the_nearest_atom_with_the_most_spin_Å": 2.94, "neighbours": "6 O at 1.84 to 1.93 Å", "spin_on_each_atom": {"HSE06": -0.004, "DD-PBE0": -0.004, "r²SCAN": -0.004, "PBEsol": -0.001}, "spin_in_its_sphere_in_HSE06": {"s": -0.004, "p": -0.004, "d": 0.001}, "isotropic_a_MHz": {"HSE06": 7.34, "DD-PBE0": 7.31, "r²SCAN": 6.41, "PBEsol": 4.73}, "axial_b_MHz": {"HSE06": -0.01, "DD-PBE0": -0.02, "r²SCAN": -0.02, "PBEsol": -0.07}, "principal_values_in_HSE06_MHz": [7.36, 7.35, 7.31], "quadrupole_coupling_eQVzz/h_MHz": {"HSE06": -27.0, "DD-PBE0": -27.0, "r²SCAN": -25.8, "PBEsol": -25.7}, "η_in_HSE06": 0.31}, {"nucleus": "¹⁷O", "count": 8, "place_Å": "1.37 3.09 2.89", "from_the_nearest_atom_with_the_most_spin_Å": 4.44, "neighbours": "3 Ge at 1.87 to 1.91 Å", "spin_on_each_atom": {"HSE06": 0.018, "DD-PBE0": 0.018, "r²SCAN": 0.024, "PBEsol": 0.028}, "spin_in_its_sphere_in_HSE06": {"p": 0.016}, "isotropic_a_MHz": {"HSE06": -1.08, "DD-PBE0": -1.06, "r²SCAN": -1.77, "PBEsol": -1.05}, "core's_part_of_a_in_HSE06_MHz": 1.38, "axial_b_MHz": {"HSE06": -1.79, "DD-PBE0": -1.78, "r²SCAN": -2.27, "PBEsol": -2.35}, "principal_values_in_HSE06_MHz": [-4.67, 0.78, 0.64], "axis_of_b_in_HSE06": "0.36 0.81 0.46", "quadrupole_coupling_eQVzz/h_MHz": {"HSE06": 7.87, "DD-PBE0": 7.87, "r²SCAN": 7.57, "PBEsol": 7.46}, "η_in_HSE06": 0.11}, {"nucleus": "⁷³Ge", "count": 4, "place_Å": "2.23 -2.23 -1.46", "from_the_nearest_atom_with_the_most_spin_Å": 3.48, "neighbours": "6 O at 1.84 to 1.91 Å", "spin_on_each_atom": {"HSE06": -0.001, "DD-PBE0": -0.001, "r²SCAN": 0.0, "PBEsol": 0.001}, "spin_in_its_sphere_in_HSE06": {"s": -0.002, "p": -0.001, "d": 0.002}, "isotropic_a_MHz": {"HSE06": 3.29, "DD-PBE0": 3.28, "r²SCAN": 2.41, "PBEsol": 0.86}, "axial_b_MHz": {"HSE06": -0.16, "DD-PBE0": -0.16, "r²SCAN": -0.14, "PBEsol": -0.14}, "principal_values_in_HSE06_MHz": [3.48, 3.42, 2.98], "axis_of_b_in_HSE06": "-0.52 0.52 0.68", "quadrupole_coupling_eQVzz/h_MHz": {"HSE06": 25.3, "DD-PBE0": 25.3, "r²SCAN": 24.3, "PBEsol": 25.1}, "η_in_HSE06": 0.42}, {"nucleus": "⁷³Ge", "count": 4, "place_Å": "2.22 2.22 -1.45", "from_the_nearest_atom_with_the_most_spin_Å": 3.46, "neighbours": "6 O at 1.87 to 1.89 Å", "spin_on_each_atom": {"HSE06": -0.002, "DD-PBE0": -0.002, "r²SCAN": -0.002, "PBEsol": -0.001}, "spin_in_its_sphere_in_HSE06": {"s": -0.002, "p": -0.002, "d": 0.001}, "isotropic_a_MHz": {"HSE06": 3.04, "DD-PBE0": 3.03, "r²SCAN": 2.49, "PBEsol": 1.44}, "axial_b_MHz": {"HSE06": -0.08, "DD-PBE0": -0.08, "r²SCAN": -0.06, "PBEsol": -0.08}, "principal_values_in_HSE06_MHz": [3.13, 3.11, 2.89], "axis_of_b_in_HSE06": "0.70 0.70 -0.15", "quadrupole_coupling_eQVzz/h_MHz": {"HSE06": 14.0, "DD-PBE0": 14.0, "r²SCAN": 12.6, "PBEsol": 12.0}, "η_in_HSE06": 0.05}], "agreement_between_methods": {"about": "Each is against HSE06. The overlap is 1 − Σ|s − s′|/Σ(|s| + |s′|) over all atoms, and is 1 where their spins are the same. The counts and the mean are over the shells above that have a principal value of 5 MHz or more in HSE06, and the mean is of the changes' sizes, in the principal value whose axis lies nearest to that of HSE06's largest. DD-PBE0 has nearly HSE06's share of exact exchange in this host, so their agreement is little test.", "DD-PBE0": {"overlap_of_the_atoms'_spins": 1.0, "shells_with_the_same_sign_of_a": "5 of 5", "same_strongest_shell": true, "mean_change_in_the_largest_principal_value_percent": 0}, "r²SCAN": {"overlap_of_the_atoms'_spins": 0.95, "shells_with_the_same_sign_of_a": "5 of 5", "same_strongest_shell": true, "mean_change_in_the_largest_principal_value_percent": 13}, "PBEsol": {"overlap_of_the_atoms'_spins": 0.83, "shells_with_the_same_sign_of_a": "5 of 5", "same_strongest_shell": true, "mean_change_in_the_largest_principal_value_percent": 36}}, "host_crystal": {"space_group": "P4_2/mnm", "primitive_cell_Å": ["0.0000 0.0000 2.8701", "4.4116 0.0000 0.0000", "0.0000 4.4116 0.0000"], "supercell_matrix": [[3, 0, 2], [-3, 2, 0], [-3, 0, 2]], "nearest_image_Å": 12.3}, "run_times": ["a rough start in PBEsol or PBEsol+U, an HSE06 relaxation, and the couplings in HSE06 and then in the three other methods, in VASP (144 atoms): 5,094 s on 16 vCPUs (Intel Xeon)."]}